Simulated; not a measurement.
{"formula": "In2Sn2O7", "space_group": "Fd-3m", "property": "infrared spectrum", "method": {"name": "r²SCAN, from the harmonic vibrations at Γ and the Born charges", "program": "dft", "known_error": "In our tests of r²SCAN on 200 measured infrared and Raman lines of 41 crystals, half of the frequencies were within 1.6% and nine in ten within 7%, soft ones worst, but no intensity was compared with a measurement."}, "notes": ["By symmetry, the optical modes are A1g + Eg + 4T2g, seen in Raman spectra alone; 7T1u, seen in infrared spectra alone; and 3A2u + 3Eu + 2T1g + 4T2u, seen in neither.", "Only a few kinds of bond are examined in naming a mode's motion, so it may also stretch others.", "The lines are at their harmonic, transverse frequencies. Stability away from Γ wasn't calculated. Intensities are areas, averaged over directions and for a mole of the formula as it's written. A relative one has the largest as 100, and is null where symmetry forbids the line. Only the main shares of the kinetic energy are given.", "The values leave out spin–orbit coupling.", "The remaining notes are on the crystal's structure and ground state.", "The gap of an oxide of Zn, Cd, In or tetravalent Sn in r²SCAN is often half the real one."], "values": {"infrared_active_lines": 7, "strongest_line_cm-1": 359, "its_intensity_km_per_mol": 3844, "total_intensity_km_per_mol": 7816, "highest_polar_longitudinal_frequency_cm-1": 716, "lines": [{"frequency_cm-1": 49, "symmetry": "T2u", "relative_intensity": null, "raman_active": false, "kinetic_energy": "In 100%"}, {"frequency_cm-1": 80, "symmetry": "T1u", "relative_intensity": 17, "raman_active": false, "kinetic_energy": "In 53%, Sn 30%, O 17%"}, {"frequency_cm-1": 104, "symmetry": "Eu", "relative_intensity": null, "raman_active": false, "kinetic_energy": "In 77%, Sn 20%"}, {"frequency_cm-1": 138, "symmetry": "T1u", "relative_intensity": 3, "raman_active": false, "kinetic_energy": "In 87%"}, {"frequency_cm-1": 157, "symmetry": "Eu", "relative_intensity": null, "raman_active": false, "kinetic_energy": "O 43%, Sn 38%, In 19%"}, {"frequency_cm-1": 164, "symmetry": "T1g", "relative_intensity": null, "raman_active": false, "kinetic_energy": "O 100%"}, {"frequency_cm-1": 164, "symmetry": "T2u", "relative_intensity": null, "raman_active": false, "kinetic_energy": "Sn 91%"}, {"frequency_cm-1": 200, "symmetry": "T1u", "relative_intensity": 31, "raman_active": false, "kinetic_energy": "Sn 67%, O 29%"}, {"frequency_cm-1": 238, "symmetry": "A2u", "relative_intensity": null, "raman_active": false, "kinetic_energy": "In 83%"}, {"frequency_cm-1": 253, "symmetry": "T2g", "relative_intensity": null, "raman_active": true, "kinetic_energy": "O 100%"}, {"frequency_cm-1": 261, "symmetry": "T1u", "relative_intensity": 2, "raman_active": false, "kinetic_energy": "O 87%"}, {"frequency_cm-1": 277, "symmetry": "A2u", "relative_intensity": null, "raman_active": false, "kinetic_energy": "Sn 85%"}, {"frequency_cm-1": 304, "symmetry": "Eg", "relative_intensity": null, "raman_active": true, "kinetic_energy": "O 100%"}, {"frequency_cm-1": 338, "symmetry": "T2u", "relative_intensity": null, "raman_active": false, "kinetic_energy": "O 96%"}, {"frequency_cm-1": 359, "symmetry": "T1u", "relative_intensity": 100, "raman_active": false, "kinetic_energy": "O 61%, Sn 32%"}, {"frequency_cm-1": 362, "symmetry": "T2g", "relative_intensity": null, "raman_active": true, "kinetic_energy": "O 100%"}, {"frequency_cm-1": 428, "symmetry": "Eu", "relative_intensity": null, "raman_active": false, "kinetic_energy": "O 54%, Sn 42%", "motion": "stretches Sn–O"}, {"frequency_cm-1": 446, "symmetry": "A2u", "relative_intensity": null, "raman_active": false, "kinetic_energy": "O 97%"}, {"frequency_cm-1": 465, "symmetry": "T1u", "relative_intensity": 7, "raman_active": false, "kinetic_energy": "O 86%"}, {"frequency_cm-1": 481, "symmetry": "A1g", "relative_intensity": null, "raman_active": true, "kinetic_energy": "O 100%"}, {"frequency_cm-1": 497, "symmetry": "T2g", "relative_intensity": null, "raman_active": true, "kinetic_energy": "O 100%"}, {"frequency_cm-1": 600, "symmetry": "T1g", "relative_intensity": null, "raman_active": false, "kinetic_energy": "O 100%", "motion": "stretches Sn–O"}, {"frequency_cm-1": 660, "symmetry": "T1u", "relative_intensity": 43, "raman_active": false, "kinetic_energy": "O 95%", "motion": "stretches Sn–O"}, {"frequency_cm-1": 753, "symmetry": "T2u", "relative_intensity": null, "raman_active": false, "kinetic_energy": "O 95%", "motion": "stretches Sn–O"}, {"frequency_cm-1": 783, "symmetry": "T2g", "relative_intensity": null, "raman_active": true, "kinetic_energy": "O 100%", "motion": "stretches Sn–O"}]}, "structure": {"origin_choice": 2, "cell": {"a": 10.235}, "sites": [["In", "16c", 0, 0, 0], ["Sn", "16d", 0.5, 0.5, 0.5], ["O", "8a", 0.125, 0.125, 0.125], ["O", "48f", 0.4087, 0.125, 0.125]], "relaxed_in": "r²SCAN", "starting_structure": "a calculated one from the Alexandria database"}, "ground_state": {"method": "r²SCAN", "program": "dft", "energy_above_hull_meV_per_atom": 100, "magnetic_order": "none"}, "notes_on_the_results": {"notes": ["The Born charges, as means over directions and each element's atoms, are 3.68 for In, 4.04 for Sn and −2.20 for O. A flat surface's strongest phonon polariton, at which the permittivity is −1, lies at 703 cm⁻¹, and most of its motion is that of lines of higher frequency than the one at 359 cm⁻¹."]}, "run_times": {"this_property": ["r²SCAN DFPT Γ-point phonons, permittivity and Born charges with their ground state (22 atoms, 5×5×5 k-mesh, further k-points of its own for the field's response): 1.9 min on 16 vCPUs (AMD EPYC)."]}}